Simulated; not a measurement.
{"formula": "BaLaAuO3", "space_group": "Cmcm", "property": "relaxed structure and formation energy", "method": {"name": "r²SCAN", "program": "dft", "known_error": "On oxides and halides in our tests, it missed measured formation enthalpies by 0.07 eV per atom and volumes by 1% on average. Its competing phases and elements may have used any of our builds. Put on one zero, their energies agreed within 0.13 meV per atom in nine of ten, but about one magnetic run in fifty ended in another state."}, "notes": ["A learned potential took the relaxation's first steps, and DFT finished it. No distortion of lower symmetry was looked for, except any that an order of spins or orbitals brings, so the crystal may be unstable against one.", "The values with spin–orbit coupling rest on a further run, with no atom moved. All the others leave it out.", "The hull is built from a list of measured and predicted phases of these elements, in the same method. Most of those were relaxed by a learned potential and then loosely by DFT, which in a few left the potential's cell as it was.", "In our tests the cohesive energies of 22 transition metals missed by 0.4 eV per atom on average, and a compound carries its elements' errors in proportion.", "A label such as O1 counts that element's sites, in the structure's order.", "The formation energy is relative to bcc Ba, double hcp La, fcc Au and O₂ molecules.", "Our list of phases has no other structure of this formula, so none was compared.", "In our tests on compounds of Rh, Ir, Pd, Pt or Au with oxygen or a halogen, the gap in r²SCAN was typically 30 to 50% narrower than HSE06's, which may itself be too wide.", "With spin–orbit coupling a gap in r²SCAN is usually too narrow, so it needn't be nearer the real one than the gap without."], "caution": "Some of these results are doubtful; see the notes after them.", "structure": {"cell": {"a": 3.993, "b": 13.954, "c": 8.786}, "sites": [["Ba", "4c", 0, 0.3153, 0.25], ["La", "4a", 0, 0, 0], ["Au", "4c", 0, 0.6142, 0.25], ["O", "4c", 0, 0.929, 0.25], ["O", "8f", 0, 0.3895, 0.5227]], "relaxed_in": "r²SCAN", "before_relaxation": {"source": "a calculated one from the Open Quantum Materials Database", "space_group": "Cmcm", "cell": {"a": 3.939, "b": 13.693, "c": 8.835}, "sites": [["Ba", "4c", 0, 0.3124, 0.25], ["La", "4a", 0, 0, 0], ["Au", "4c", 0, 0.6153, 0.25], ["O", "4c", 0, 0.9319, 0.25], ["O", "8f", 0, 0.387, 0.5221]]}}, "values": {"formation_energy_eV_per_atom": -2.514, "energy_above_hull_meV_per_atom": 70, "cohesive_energy_eV_per_atom": 5.5, "band_gap_eV": 2.69, "gap_is_direct": false, "least_direct_gap_eV": 2.8, "density_g_per_cm3": 7.07, "volume_Å3_per_atom": 20.4, "magnetic_order": "none", "formation_energy_with_spin_orbit_eV_per_atom": -2.513, "band_gap_with_spin_orbit_eV": 2.56, "least_direct_gap_with_spin_orbit_eV": 2.67, "dimensions_of_bonding": 3, "is_polar": false, "nearest_neighbours_Å": {"Au–O": 2.0, "La–O": 2.41, "Ba–O": 2.55}, "neighbours": {"Ba": "4 O (2 at 2.55 and 2 at 2.61 Å) [BaO₄, all to one side, with angles of 76, 103 and 133°]", "La": "6 O (2 at 2.41 and 4 at 2.53 Å) and 4 Au at 3.37 Å [LaO₆ octahedron, angles 76 to 104°]", "Au": "2 O at 2.00 Å (177° apart) and 4 La at 3.37 Å", "O1": "2 La at 2.41 Å and 2 Ba at 2.55 Å", "O2": "1 Au at 2.00 Å, 2 La at 2.53 Å and 1 Ba at 2.61 Å"}, "shortest_distances_of_other_pairs_Å": {"Ba–Au": 3.44, "Ba–La": 3.93, "Ba–Ba": 3.99, "La–La": 3.99, "Au–Au": 3.99}, "lowest_mixture_of_other_formulas": [{"formula": "Ba2AuO3", "space_group": "Cmcm", "share_of_atoms": 0.5, "formation_energy_eV_per_atom": -2.098, "structure_is_by_analogy": true}, {"formula": "La2O3", "space_group": "P-3m1", "share_of_atoms": 0.417, "formation_energy_eV_per_atom": -3.683, "structure_is_from": "the Materials Project"}, {"formula": "Au", "share_of_atoms": 0.083}], "energy_above_that_mixture_meV_per_atom": 70}, "notes_on_the_results": {"notes": ["In a separate calculation of its elastic constants at 0 K, a strain lowered the structure's energy, so it came out mechanically unstable. These values are for it undistorted.", "Through its 4 O, Ba shares edges with 4 La, and corners with 2 Ba (Ba–O–Ba 103°). Through its 6 O, La shares edges with 4 Ba and 2 La, and corners with 2 La (La–O–La 131°). That count leaves out Au.", "The strongest bonds, judged by their lengths, form a three-dimensional network only if contacts that aren't among the listed neighbours are counted too, of which the shortest is Ba–Au at 3.44 Å.", "No moments survive from a start with parallel spins.", "The band gap is indirect, from a point near k = (0.14, 0, 0) to the zone-boundary point k = (0.5, 0.5, 0). The least direct gap lies at the zone-boundary point k = (0.5, 0.5, 0). Here k is in the reciprocal axes of the conventional cell."]}, "run_times": {"relaxation_and_ground_state": ["The learned potential PET-MAD, first guess at the structure, which DFT may not use (12 atoms): 17 s on 4 vCPUs (Intel Xeon).", "r²SCAN single point, 3 runs (12 atoms): from 12 s (45 k-points) to 19 s (40 k-points, spin-polarised) on 4 vCPUs (AMD EPYC), summing to 48 s.", "r²SCAN relaxation (12 atoms, 40 k-points, 5 steps): 15 s on 4 vCPUs (AMD EPYC).", "r²SCAN single point with band energies (12 atoms, 40 k-points, bands at 87 k-points): 12 s on 16 vCPUs (AMD EPYC).", "r²SCAN single point with band energies (12 atoms, 40 k-points, bands at 25 k-points): 16 s on 4 vCPUs (AMD EPYC).", "r²SCAN+SOC single point with band energies, 2 runs (12 atoms, 45 k-points): 14 s (bands at 13 k-points) and 16 s (with a search for the band edges over many further k-points) on 16 vCPUs (AMD EPYC).", "Together these used 18 vCPU-minutes."]}}